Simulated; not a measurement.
{"formula": "CsFeCrCl6", "space_group": "C2", "property": "band gap", "method": {"name": "HSE06, without phonons or spin–orbit coupling", "program": "dft", "known_error": "In our tests on 44 magnetic insulators of 3d metals, HSE06 missed the measured gap, mostly an edge of absorption, by 0.7 eV on average, and was usually too wide."}, "notes": ["Whether the gap is direct is judged in the zone of the magnetic cell, which is twice as large as the crystal's primitive cell and folds its bands.", "Excitations within a partly filled d shell can absorb light far below this gap.", "The remaining notes are on the crystal's structure and ground state.", "The crystal's structure is within 0.1 Å of space group P312.", "r²SCAN+U+rVV10 can choose the wrong magnetic order, or give one to a crystal that really has none.", "With a U, an order of the d orbitals can distort a crystal far more than it really does."], "caution": "The crystal's structure or ground state is in some doubt; see the notes after the results.", "structure": {"cell": {"a": 6.259, "b": 10.855, "c": 7.801, "beta": 90.07}, "sites": [["Cs", "2a", 0, 0, 0], ["Fe", "2b", 0, 0.3328, 0.5], ["Cr", "2b", 0, 0.6669, 0.5], ["Cl", "4c", 0.1352, 0.5068, 0.6744], ["Cl", "4c", 0.1699, 0.813, 0.6765], ["Cl", "4c", 0.1915, 0.178, 0.6737]], "relaxed_in": "r²SCAN+U+rVV10 (U = 2.5 eV on Fe and 1 eV on Cr)", "starting_structure": "a calculated one from the Alexandria database"}, "values": {"band_gap_eV": 2.72, "gap_type": "direct", "least_direct_gap_eV": 2.72, "sizes_of_the_largest_moments_within_atomic_spheres_μB": {"Fe": 3.61, "Cr": 2.77}}, "ground_state": {"method": "r²SCAN+U+rVV10", "program": "dft", "energy_above_hull_meV_per_atom": 40, "band_gap_eV": 2.01, "magnetic_order": "antiferromagnetic"}, "notes_on_the_results": {"notes": ["The remaining notes are on the crystal's structure and ground state.", "The crystal's relaxation began in space group P312 with 9 atoms in the primitive cell, and didn't keep that symmetry."]}, "run_times": {"this_property": ["HSE06 single point with band energies (18 atoms, 12 k-points, bands at 3 k-points, spin-polarised): 77 s on 16 vCPUs (Intel Xeon)."]}}